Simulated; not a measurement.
{"formula": "KAgNpBr6", "space_group": "P-31c", "property": "relaxed structure and formation energy", "method": {"name": "r²SCAN+U (U = 1 eV on Np)", "program": "dft", "known_error": "On 18 oxides and halides of Np and Pu in our tests, each left out of the fit of its elements' energies, it missed measured formation enthalpies by 0.04 eV per atom on average, but, partly against estimated enthalpies, it put some halides 0.05 to 0.27 too low."}, "notes": ["A learned potential took the relaxation's first steps, and DFT finished it. No distortion of lower symmetry was looked for, except any that an order of spins or orbitals brings, so the crystal may be unstable against one.", "The values with spin–orbit coupling rest on a further run, with no atom moved and the spins started along c. All the others leave it out.", "The hull is built from a list of measured and predicted phases of these elements, in the same method. Most of those were relaxed by a learned potential and then loosely by DFT, which in a few left the potential's cell as it was.", "The energies of the metals with a U, and of O₂, F₂ and Cl₂, each have a shift that is fitted to measured formation enthalpies.", "In our tests on halides, partly against estimated enthalpies, the method favoured trivalent Np too much, by up to 0.25 eV per atom, which bears on the energy above the hull.", "The formation energy is relative to bcc K, fcc Ag, Np's fitted energy and solid Br₂.", "Our list of phases has no other structure of this formula, so none was compared.", "The moments on neptunium are the spins alone, without the orbital moment, which opposes the spin and is usually as large or larger. The real moments on neptunium, and their order, may be quite different, or they may vanish.", "Neptunium has no stable isotope, so this crystal is radioactive.", "The formation energy isn't corrected for spin–orbit coupling.", "In our tests on NpO₂ and PuO₂, the gap in r²SCAN+U was 0.9 to 1.4 eV too narrow (against the measured gaps in McCleskey et al., J. Appl. Phys. 113, 013515, 2013).", "r²SCAN+U can choose the wrong magnetic order, or give one to a crystal that really has none."], "caution": "Some of these results are doubtful; see the notes after them.", "structure": {"cell": {"a": 7.223, "c": 14.547}, "sites": [["K", "2b", 0, 0, 0], ["Ag", "2c", "1/3", "2/3", 0.25], ["Np", "2d", "2/3", "1/3", 0.25], ["Br", "12i", 0.0113, 0.3647, 0.6382]], "relaxed_in": "r²SCAN+U (U = 1 eV on Np)", "before_relaxation": {"source": "a calculated one from the Alexandria database", "space_group": "P-31c", "cell": {"a": 7.296, "c": 14.747}, "sites": [["K", "2b", 0, 0, 0], ["Ag", "2c", "1/3", "2/3", 0.25], ["Np", "2d", "2/3", "1/3", 0.25], ["Br", "12i", 0.0136, 0.3684, 0.6392]]}}, "values": {"formation_energy_eV_per_atom": -1.465, "energy_above_hull_meV_per_atom": 11, "band_gap_eV": 1.33, "gap_is_direct": true, "least_direct_gap_eV": 1.33, "density_g_per_cm3": 4.36, "volume_Å3_per_atom": 36.52, "magnetic_order": "ferromagnetic", "kind_of_order_is_decided_in_this_method": false, "net_moment_μB_per_formula_unit": 3.0, "band_gap_with_spin_orbit_eV": 1.31, "dimensions_of_bonding": 3, "is_polar": false, "nearest_neighbours_Å": {"Np–Br": 2.78, "Ag–Br": 2.89, "K–Br": 3.28}, "neighbours": {"K": "6 Br at 3.28 Å [KBr₆ octahedron, angles 86 to 94°]", "Ag": "6 Br at 2.89 Å [AgBr₆ octahedron, angles 83 to 94°]", "Np": "6 Br at 2.78 Å [NpBr₆ octahedron, angles 87 to 94°]", "Br": "1 Np at 2.78 Å, 1 Ag at 2.89 Å and 1 K at 3.28 Å"}, "lowest_mixture_of_other_formulas": [{"formula": "Ag2NpBr6", "space_group": "R-3", "share_of_atoms": 0.5, "formation_energy_eV_per_atom": -1.106, "structure_is_from": "Alexandria"}, {"formula": "K2NpBr6", "space_group": "P2_1/c", "share_of_atoms": 0.5, "formation_energy_eV_per_atom": -1.846, "structure_is_from": "Alexandria"}], "energy_above_that_mixture_meV_per_atom": 11}, "notes_on_the_results": {"notes": ["Through its 6 Br, Ag shares edges with 3 Np. Through its 6 Br, Np shares edges with 3 Ag. That count leaves out K.", "The magnetic order is undecided, since the lowest states are too close to rank with confidence. The spins lie 7.2 Å or more apart and hardly couple, so they would be paramagnetic at all but the lowest temperatures.", "The gap depends on the order: in r²SCAN+U and on the same k-points, another state, with opposed spins and no net moment, has a gap that is 0.05 eV wider.", "Occupations of the f shells' natural orbitals, out of 1 for each spin, with U = 1 eV on Np: Np, majority 1.00 × 3, 0.16 × 3, 0.00 and minority 0.09 × 3, 0.03 × 2, 0.02, 0.00. These 5f orbitals are found without spin–orbit coupling, which would mix them, so the real states are combinations of them.", "The electrons with a U may settle in several states, and this is the lowest that a search found in this cell.", "The band gap is direct, at Γ. Both edges of the gap belong to the majority spin."]}, "run_times": {"relaxation_and_ground_state": ["The learned potential PET-OMat, first guess at the structure, which DFT may not use (18 atoms): 10 s on 4 vCPUs (AMD EPYC).", "r²SCAN+U single point, 7 runs (18 atoms): from 51 s (12 k-points, spin-polarised, light settings) to 2.1 min (32 k-points, spin-polarised) on 4 vCPUs (Intel Xeon), summing to 9.7 min.", "r²SCAN+U single point, 4 runs (36 atoms, 16 k-points, spin-polarised, light settings): 25 to 98 s each on 16 vCPUs (Intel Xeon), summing to 4.4 min.", "r²SCAN+U search for the lowest filling of the orbitals, 2 runs (18 atoms, 4 k-points, spin-polarised, light settings): 26 to 36 s each on 4 vCPUs (Intel Xeon).", "r²SCAN+U relaxation, 3 runs (18 atoms, spin-polarised): from 77 s (75 k-points, 2 steps) to 3.5 min (32 k-points, 9 steps) on 16 vCPUs (Intel Xeon), summing to 7.0 min.", "r²SCAN+U single point with band energies, 3 runs (18 atoms, spin-polarised): from 42 s (75 k-points, bands at 30 k-points) to 56 s (75 k-points, bands at 3 k-points) on 16 vCPUs (Intel Xeon), summing to 2.5 min.", "r²SCAN+U+SOC single point with band energies (18 atoms, 12 k-points, bands at 15 k-points): 4.0 min on 16 vCPUs (Intel Xeon).", "Together these used 5.5 vCPU-hours."]}}